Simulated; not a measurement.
{"formula": "LaScZn2Ga2", "space_group": "P-3m1", "property": "orbital make-up of the electronic states", "method": {"name": "r²SCAN, with Löwdin's projections of the states", "program": "our DFT code", "known_error": "In our tests on 61 crystals, our DFT code and VASP agreed within 0.05 eV on a centre and 1 point on a share nine times in ten, but another choice of orbitals often changes a share by 10 to 60% of itself, and typically moves a centre by 0.1 eV, or by 0.3 for an early metal's d and 0.7 for a metal's p."}, "notes": ["Our DFT code projects the states on free atoms' orbitals, made orthogonal by Löwdin's method, and our own script averages over energy, so counts and shares are approximate.", "A shell's centre is the mean energy of the middle 80% of its filled states, over all its element's atoms, and its marks are the means around their 10% and 90% points. Its count includes its share of the bonds, so a formally empty shell has one too.", "In our tests against measurement (in arXiv:1505.05245 and arXiv:2007.11150), r²SCAN put the d states of Zn and Cd 1.6 to 3.2 eV too high.", "Energies are from the Fermi level, and states are counted down to −12 eV, or −17 for La 5d, Sc 3d, Zn 3d, Ga 4s and Ga 4p. A shell may have gaps between its marks, so its centre is a mean and needn't be a level. Weight in a distant band can pull a mark far out, and the centre too.", "Densities of states are of both spins, and are converged to about 5%, except beside narrow peaks and in dips. Those at the Fermi level are averaged over about 0.1 eV, so beside a steep edge they take in its tail.", "The rest of the states lies in shells that aren't named, such as most elements' outer s, or in no orbital, as between the atoms. Most metals' empty p shells aren't projected on, so their neighbours' counts and shares take in part of that weight.", "The d shells of La and Sc are wide enough to take in part of the neighbours' states, so their weight in the filled states and at the Fermi level can be too high.", "The f shell of La is empty in the free atom, so its count is mixed in from other states, and its weight in the filled states and at the Fermi level depends much on the projection."], "values": {"filled_shells": {"La 5d": {"electrons_per_atom": 2.3, "centre_eV": -1.74, "lower_mark_eV": -6.2, "upper_mark_eV": -0.2}, "La 4f": {"electrons_per_atom": 0.1, "centre_eV": -1.47, "lower_mark_eV": -4.8, "upper_mark_eV": -0.2}, "Sc 3d": {"electrons_per_atom": 2.0, "centre_eV": -1.95, "lower_mark_eV": -6.1, "upper_mark_eV": -0.2}, "Zn 3d": {"electrons_per_atom": 9.9, "centre_eV": -7.49, "lower_mark_eV": -7.8, "upper_mark_eV": -7.2}, "Ga 4s": {"electrons_per_atom": 1.3, "centre_eV": -6.55, "lower_mark_eV": -8.5, "upper_mark_eV": -3.1}, "Ga 4p": {"electrons_per_atom": 2.9, "centre_eV": -2.2, "lower_mark_eV": -5.8, "upper_mark_eV": -0.6}}, "states_at_the_fermi_level_per_eV_per_atom": 0.54, "mean_states_per_eV_per_atom_in_ranges_from_the_fermi_level": {"−1.5 to 0 eV": 0.6, "−0.3 to 0 eV": 0.6, "0 to 0.3 eV": 0.39, "0 to 1.5 eV": 0.47}, "shares_at_the_fermi_level_percent": {"La 5d": 38, "Sc 3d": 29, "Ga 4p": 21, "La 4f": 2, "Zn 3d": 1, "Ga 4s": 1, "the rest": 9}, "states_at_the_fermi_level_per_eV_per_atom_of_its_element": {"La 5d": 1.22, "La 4f": 0.06, "Sc 3d": 0.95, "Zn 3d": 0.021, "Ga 4s": 0.009, "Ga 4p": 0.34}}, "structure": {"cell": {"a": 4.348, "c": 7.396}, "sites": [["La", "1a", 0, 0, 0], ["Sc", "1b", 0, 0, 0.5], ["Zn", "2d", "1/3", "2/3", 0.3077], ["Ga", "2d", "1/3", "2/3", 0.714]], "relaxed_in": "r²SCAN", "starting_structure": "a calculated one from the Alexandria database"}, "ground_state": {"method": "r²SCAN", "program": "our DFT code", "energy_above_hull_meV_per_atom": 0, "magnetic_order": "none"}, "notes_on_the_results": {"notes": ["Within 1.5 eV of the Fermi level the density of states, per eV and atom and averaged over about 0.1 eV, is highest (1.00) at −1.10 eV. It stays above half of that from −1.88 to −0.88 eV, which reaches beyond those 1.5 eV. Within 1.5 eV of the Fermi level it is lowest (0.38) at +0.20 eV."]}, "run_times": {"this_property": ["Our DFT code, r²SCAN single point with density of states (6 atoms, 500 k-points, 2,601-point k-mesh for the density of states, spin-polarised): 37 s on 16 vCPUs (AMD EPYC)."]}}